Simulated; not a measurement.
{"formula": "Ag3MnCr2Se6", "space_group": "C2/m", "property": "plasma frequency and Fermi velocity", "method": {"name": "r²SCAN", "program": "The DFT code and BoltzTraP2 26.3.1", "known_error": "In our tests on 28 metals, its plasma frequencies missed the measured ones by 13% in the median and were mostly too high, most of all in the magnets Fe and FeSn, at 1.7 and 2.6 times the measured."}, "notes": ["BoltzTraP2 interpolated the bands from 1828 irreducible k-points. The sums over the Fermi surface are at 300 K, without spin–orbit coupling. The plasma frequency is Drude's, unscreened. All electrons are taken to have one mean free path λ, which isn't calculated. Correlations that make electrons heavier are left out.", "These are the figures of the magnetic order that is given, and can change much with that order.", "The remaining notes are on the crystal's structure and ground state.", "Without a U, r²SCAN can turn an insulating sulfide or selenide with moments into a metal, as r²SCAN did GaV₄S₈ in our tests, though most such metals had no gap in HSE06 either.", "r²SCAN can give a metal moments that are too large, or that the real one lacks, and can choose the wrong order."], "structure": {"cell": {"a": 6.491, "b": 11.236, "c": 6.931, "beta": 108.56}, "sites": [["Ag", "2a", 0, 0, 0], ["Ag", "4g", 0, 0.3309, 0], ["Mn", "2d", 0, 0.5, 0.5], ["Cr", "4h", 0, 0.1663, 0.5], ["Se", "4i", 0.2328, 0, 0.7199], ["Se", "8j", 0.242, 0.3305, 0.7142]], "relaxed_in": "r²SCAN", "starting_structure": "a calculated one from the Alexandria database"}, "values": {"plasma_frequency_eV": 1.71, "rms_fermi_velocity_1e5_m_per_s": 2.92, "resistivity_times_mean_free_path_1e-16_ohm_m2": 52.8, "lowest_plasma_frequency_eV": 1.39, "highest_plasma_frequency_eV": 2.12, "resistivity_times_mean_free_path_along_best_axis_1e-16_ohm_m2": 35.7, "resistivity_times_mean_free_path_along_worst_axis_1e-16_ohm_m2": 76.0, "spin_polarisation_of_current_percent": 99}, "ground_state": {"method": "r²SCAN", "program": "dft", "energy_above_hull_meV_per_atom": 45, "magnetic_order": "ferromagnetic"}, "notes_on_the_results": {"notes": ["The plasma frequency is 2.12 eV at 18° from [101], 1.54 along b and 1.39 at 14° from [10−1], with a root mean square of 1.71.", "The resistivity times λ is 35.7 × 10⁻¹⁶ Ω m² at 18° from the normal to the bc plane, 63.9 along b and 76.0 at 18° from c, with a harmonic mean of 52.8.", "The mean plasma frequency is 1.71 eV for the majority spin and 0.12 eV for the minority spin, which add in squares. In these sums the two spins have 0.26 and 0.00 states per eV and atom. With one relaxation time, the current's spin polarisation is 99%, in favour of the majority spin."]}, "run_times": {"this_property": ["r²SCAN single point with band energies, 11 runs (12 atoms, 450 k-points, spin-polarised): from 39 s (bands at 100 k-points) to 90 s (bands at 320 k-points) on 16 vCPUs (AMD EPYC), summing to 12 min.", "BoltzTraP2, band interpolation and Boltzmann transport, 4 runs (12 atoms, 6 bands): from 3 s (100 irreducible k-points) to 17 s (1,828 irreducible k-points) on 4 vCPUs (AMD EPYC), summing to 29 s.", "Together these used 3.2 vCPU-hours."]}}